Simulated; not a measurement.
{"formula": "MnPt5Zn4", "space_group": "P4/mmm", "property": "plasma frequency and Fermi velocity", "method": {"name": "r²SCAN", "program": "The DFT code and BoltzTraP2 26.3.1", "known_error": "In our tests on 28 metals, its plasma frequencies missed the measured ones by 13% in the median and were mostly too high, most of all in the magnets Fe and FeSn, at 1.7 and 2.6 times the measured."}, "notes": ["BoltzTraP2 interpolated the bands from 1300 irreducible k-points. The sums over the Fermi surface are at 300 K, without spin–orbit coupling. The plasma frequency is Drude's, unscreened. All electrons are taken to have one mean free path λ, which isn't calculated. Correlations that make electrons heavier are left out.", "These are the figures of the magnetic order that is given, and can change much with that order.", "The remaining notes are on the crystal's structure and ground state.", "r²SCAN can give a metal moments that are too large, or that the real one lacks, and can choose the wrong order."], "structure": {"cell": {"a": 2.852, "c": 17.546}, "sites": [["Mn", "1a", 0, 0, 0], ["Pt", "1d", 0.5, 0.5, 0.5], ["Pt", "2h", 0.5, 0.5, 0.1037], ["Pt", "2h", 0.5, 0.5, 0.3016], ["Zn", "2g", 0, 0, 0.2029], ["Zn", "2g", 0, 0, 0.4008]], "relaxed_in": "r²SCAN", "starting_structure": "a calculated one from the Alexandria database"}, "values": {"plasma_frequency_eV": 4.66, "rms_fermi_velocity_1e5_m_per_s": 7.06, "resistivity_times_mean_free_path_1e-16_ohm_m2": 16.9, "lowest_plasma_frequency_eV": 4.55, "highest_plasma_frequency_eV": 4.71, "resistivity_times_mean_free_path_along_best_axis_1e-16_ohm_m2": 16.6, "resistivity_times_mean_free_path_along_worst_axis_1e-16_ohm_m2": 17.6}, "ground_state": {"method": "r²SCAN", "program": "dft", "energy_above_hull_meV_per_atom": 1, "magnetic_order": "antiferromagnetic"}, "notes_on_the_results": {"notes": ["The plasma frequency is 4.71 eV in the ab plane and 4.55 along c, with a root mean square of 4.66. On their own k-mesh, these sums have 0.24 states per eV and atom at the Fermi level.", "The resistivity times λ is 16.6 × 10⁻¹⁶ Ω m² in the ab plane and 17.6 along c, with a harmonic mean of 16.9."]}, "run_times": {"this_property": ["r²SCAN single point with band energies, 13 runs (20 atoms, 288 k-points, spin-polarised): from 25 s (bands at 35 k-points) to 1.8 min (bands at 320 k-points) on 16 vCPUs (AMD EPYC), summing to 17 min.", "BoltzTraP2, band interpolation and Boltzmann transport, 5 runs (20 atoms): from 9 s (22 bands, 35 irreducible k-points) to 41 s (24 bands, 1,300 irreducible k-points) on 4 vCPUs (Intel Xeon), summing to 1.9 min.", "Together these used 4.6 vCPU-hours."]}}